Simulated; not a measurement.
{"formula": "CaTiPt", "space_group": "P4/nmm", "property": "magnetic ground state among collinear orders", "method": {"name": "r²SCAN", "program": "dft", "known_error": "On metals with no moment on V to Ni or in an f shell in our tests, it told rightly whether a magnet has a net moment or is an antiferromagnet in 4 of 7, gave moments to 7 of 18 that have no magnetic order, and made weak magnets' moments several times too large. Its competing phases and elements may have used any of our builds. Put on one zero, their energies agreed within 0.13 meV per atom in nine of ten, but about one magnetic run in fifty ended in another state."}, "notes": ["The values leave out spin–orbit coupling."], "structure": {"origin_choice": 2, "cell": {"a": 4.426, "c": 6.943}, "sites": [["Ca", "2c", 0.25, 0.25, 0.361], ["Ti", "2a", 0.75, 0.25, 0], ["Pt", "2c", 0.25, 0.25, 0.8183]], "relaxed_in": "r²SCAN", "starting_structure": "a calculated one from the Alexandria database"}, "values": {"magnetic_order": "none", "kind_of_order_is_decided_in_this_method": true, "net_moment_μB_per_formula_unit": 0.0}, "ground_state": {"method": "r²SCAN", "program": "dft", "energy_above_hull_meV_per_atom": 27}, "notes_on_the_results": {"notes": ["No lower state came from starting with parallel or opposed spins."]}}